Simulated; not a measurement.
{"formula": "CoNi5", "space_group": "P4/mmm", "property": "surface energy and work function", "of": {"face": "(1 0 0)", "terminations": ["3 Ni, with CoNi2 at 1.22 Å beneath it as cut", "CoNi2, with 3 Ni at 1.22 Å beneath it as cut"]}, "method": {"name": "r²SCAN on a slab", "program": "dft", "known_error": "In our r²SCAN tests on four faces of Fe and Ni, work functions were 0.25 to 1.0 eV too low, and Fe's mean surface energy matched measurement; other magnets' are untested."}, "notes": ["The slab was started in the crystal's magnetic order, and no other was tried at the face.", "The surface stress is rough: in our test on one face of a metal, it went from 0.8 to 1.9 N/m with the mesh and the thickness.", "The moments are sizes, for each element's outermost atoms, however deep those lie. Each is within a sphere whose radius is about 0.4 of its atom's shortest bond, so a change in that bond at the face changes the value by that alone.", "The cut breaks 50.4 Ni–Ni (2.45 to 2.47 Å), 15.5 Co–Ni (2.47 Å) and 3.9 Co–Co (2.45 Å) bonds per nm², for the two new faces together.", "The slab's two sides differ, so its energy and stress are their means, and any pair of numbers is in the order of the terminations.", "The slab is bare and stoichiometric. A learned potential (PET-OMat) chose its cut and starting positions, from which r²SCAN relaxed it, with its middle held. A reconstruction may have been missed, and no other thickness was tried.", "The remaining notes are on the crystal's structure and ground state.", "r²SCAN puts the magnetic metals Cr, Fe and Co too low in energy beside many of their compounds, so one that has been made can seem unstable, most of all where that element is among its competing phases.", "r²SCAN can give a metal moments that are too large, or that the real one lacks, and can choose the wrong order."], "values": {"mean_surface_energy_J_per_m2": 2.53, "work_function_eV": [4.35, 4.32], "mean_tensile_surface_stress_averaged_over_directions_N_per_m": 1.8, "outer_atoms_move_out_from_slab_middle_A": [{"Ni": -0.08}, {"Co": -0.14, "Ni": -0.08}], "moment_within_spheres_of_topmost_atoms_μB": [{"Ni": 0.94, "Co": 2.01}, {"Ni": 0.91, "Co": 2.09}], "their_moment_within_spheres_in_the_crystal_μB": [{"Ni": 0.79, "Co": 2.0}, {"Ni": 0.78, "Co": 2.0}]}, "structure": {"cell": {"a": 2.45, "c": 10.532}, "sites": [["Co", "1a", 0, 0, 0], ["Ni", "1d", 0.5, 0.5, 0.5], ["Ni", "2g", 0, 0, 0.3349], ["Ni", "2h", 0.5, 0.5, 0.1672]], "relaxed_in": "r²SCAN", "starting_structure": "a calculated one from the Alexandria database", "slab": {"atoms": 30, "thickness_A": 12.2, "surface_cell": {"a": 2.45, "b": 10.53, "gamma": 90.0}}}, "ground_state": {"method": "r²SCAN", "program": "dft", "energy_above_hull_meV_per_atom": 7, "magnetic_order": "ferromagnetic"}, "notes_on_the_results": {"notes": ["Another cut of this face gives 2.57 J/m².", "Another cut of this face gives 2.56 J/m², as the mean of its two sides."]}, "run_times": {"this_property": ["The learned potential PET-OMat, first guess at the structure, which DFT may not use (6 atoms): 12 s on 4 vCPUs (AMD EPYC).", "The learned potential PET-OMat, screening and relaxations of candidate slabs, 3 runs (at most 96 atoms): from 21 s (1 face) to 2.8 min (14 faces) on 16 vCPUs (AMD EPYC), summing to 4.2 min.", "r²SCAN relaxation in a fixed cell, 4 runs (spin-polarised, cell with vacuum): from 86 s (36 atoms, 45 k-points, 4 steps) to 4.7 min (60 atoms, 30 k-points, 5 steps) on 16 vCPUs (AMD EPYC), summing to 12 min.", "r²SCAN relaxation in a fixed cell, 2 runs (6 atoms, 225 k-points, spin-polarised, cell with vacuum, 4 steps): 35 to 37 s each on 4 vCPUs.", "r²SCAN single point, 8 runs (spin-polarised): from 14 s (6 atoms, 3,703 k-points) to 4.5 min (60 atoms, 69 k-points, cell with vacuum) on 16 vCPUs (AMD EPYC), summing to 16 min.", "r²SCAN single point, 2 runs (6 atoms, 529 k-points, spin-polarised, cell with vacuum): 43 to 50 s each on 4 vCPUs.", "Together these used 8.8 vCPU-hours.", "These runs were for 6 cuts of its faces together."]}}